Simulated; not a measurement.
{"formula": "Ba6CuAg2", "space_group": "P2_1/c", "property": "electric field gradients and quadrupole couplings", "method": {"name": "r²SCAN", "program": "dft", "known_error": "In our tests on 74 crystals, none a known magnet or with a U, 83 quadrupole couplings lay typically 10% from the measured ones, but small ones can be far off, and in four salts with nearly degenerate d orbitals Fe's Mössbauer splittings were mostly 1.6 to 3 times too large."}, "notes": ["The gradients are for atoms at rest. Vzz is the tensor's principal value of largest size. A coupling is the size of eQVzz/h, for the isotope's tabulated quadrupole moment Q (Stone, IAEA, INDC(NDS)-0833, 2021). A site's number counts its element's sites in the structure's order.", "The gradients are those of the magnetic state, whose order, uneven filling of the orbitals or slight distortion can give a site a gradient or an asymmetry that the structure's symmetry forbids. Where it makes a site's atoms differ, the largest is given. An NQR line leaves out the hyperfine field of that order, which would split it."], "caution": "Some of these results are doubtful; see the notes after them.", "values": {"sites": {"Ba1": {"Vzz_1e21_V_per_m2": -3.48, "asymmetry": 0.75, "isotope": "137Ba", "quadrupole_coupling_size_MHz": 19.9, "highest_NQR_line_MHz": 10.8}, "Ba2": {"Vzz_1e21_V_per_m2": 3.01, "asymmetry": 0.81, "isotope": "137Ba", "quadrupole_coupling_size_MHz": 17.2, "highest_NQR_line_MHz": 9.47}, "Ba3": {"Vzz_1e21_V_per_m2": -4.3, "asymmetry": 0.88, "isotope": "137Ba", "quadrupole_coupling_size_MHz": 24.5, "highest_NQR_line_MHz": 13.8}, "Cu": {"Vzz_1e21_V_per_m2": 2.06, "asymmetry": 0.34, "Vzz_axis": "towards a neighbouring Ba", "isotope": "63Cu", "quadrupole_coupling_size_MHz": 10.9, "highest_NQR_line_MHz": 5.58}, "Ag": {"Vzz_1e21_V_per_m2": 4.17, "asymmetry": 0.52}}}, "structure": {"cell": {"a": 8.004, "b": 8.786, "c": 13.964, "beta": 122.83}, "sites": [["Ba", "4e", 0.1057, 0.1794, 0.4342], ["Ba", "4e", 0.2562, 0.6683, 0.4271], ["Ba", "4e", 0.399, 0.0366, 0.2514], ["Cu", "2a", 0, 0, 0], ["Ag", "4e", 0.1873, 0.1196, 0.7402]], "relaxed_in": "r²SCAN", "starting_structure": "a calculated one from the Alexandria database"}, "ground_state": {"method": "r²SCAN", "program": "dft", "energy_above_hull_meV_per_atom": 36, "magnetic_order": "ferromagnetic", "kind_of_order_is_decided_in_this_method": false}, "notes_on_the_results": {"notes": ["By Löwdin's projections, Cu's d orbitals hold 9.78 electrons, and dxy + dx²−y² − (dxz + dyz)/2 − dz² is +0.01, with z along the axis of Vzz. These counts move charge from anions to cations, so they compare only between sites with like neighbours, and to about 0.03 electron. A positive imbalance makes Vzz more positive, but uneven p orbitals, which aren't counted, often outweigh it.", "At Ba1, Ba2, Ba3 and Ag, a coarser mesh of k-points may change the gradient by up to a quarter, or by 0.04 × 10²¹ V/m² where it is small.", "Where the asymmetry is near 1, Vzz's sign and axis say little.", "The remaining notes are on the crystal's structure and ground state.", "The magnetic order is undecided, since a rougher run with opposed spins, which are slight within the atomic spheres, ended near or below parallel spins and wasn't followed up. DFT often gives a metal weak moments that the real one lacks, so this one's may not be real."]}, "run_times": {"this_property": ["r²SCAN single point with electric field gradients, 2 runs (18 atoms, spin-polarised): 3.3 min (120 k-points) and 6.4 min (252 k-points) on 16 vCPUs (AMD EPYC).", "r²SCAN single point (18 atoms, 120 k-points, spin-polarised): 4.5 min on 16 vCPUs (AMD EPYC).", "Together these used 3.8 vCPU-hours."]}}